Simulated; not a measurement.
{"formula": "Tl3La(BO3)4", "space_group": "R32", "property": "band gap", "method": {"name": "HSE06, without phonons or spin–orbit coupling, but for the values that name the coupling", "program": "dft", "known_error": "In our tests on 150 semiconductors to which it gave 1 to 4 eV, HSE06 missed the measured gap by 0.3 eV on average, and was up to about 1 eV too narrow in ionic ones."}, "notes": ["The change that spin–orbit coupling makes to the gap is from HSE06 made self-consistent with it.", "Coordinates of k are in the reciprocal axes of the conventional cell."], "values": {"band_gap_eV": 3.14, "gap_type": "indirect", "valence_top_at": "zone-boundary point k = (0, 1, 0.5)", "conduction_bottom_at": "Γ", "least_direct_gap_eV": 3.61, "least_direct_gap_at": "Γ", "band_gap_with_spin_orbit_eV": 3.14, "least_direct_gap_with_spin_orbit_eV": 3.61}, "structure": {"cell": {"a": 10.127, "c": 8.382}, "sites": [["Tl", "9d", 0.5351, 0, 0], ["La", "3a", 0, 0, 0], ["B", "3b", 0, 0, 0.5], ["B", "9e", 0.4595, 0, 0.5], ["O", "9e", 0.5951, 0, 0.5], ["O", "9e", 0.8645, 0, 0.5], ["O", "18f", 0.0061, 0.2004, 0.1734]], "relaxed_in": "r²SCAN", "starting_structure": "a calculated one from the Alexandria database"}, "ground_state": {"method": "r²SCAN", "program": "dft", "energy_above_hull_meV_per_atom": 33, "band_gap_eV": 2.03, "band_gap_with_spin_orbit_eV": 2.03, "magnetic_order": "none"}, "run_times": {"this_property": ["HSE06 single point with band energies, 2 runs (20 atoms): 22 s (3×3×3 k-mesh, bands at 1 k-point) and 48 s (54 k-points, bands at 2 k-points) on 16 vCPUs (Intel Xeon).", "HSE06+SOC single point with band energies (20 atoms, 3×3×3 k-mesh, bands at 1 k-point): 3.5 min on 16 vCPUs (Intel Xeon).", "Together these used 74 vCPU-minutes."]}}